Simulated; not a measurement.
{"formula": "Ba3Ir2Ga3", "space_group": "Cmcm", "property": "plasma frequency and Fermi velocity", "method": {"name": "r²SCAN", "program": "The DFT code and BoltzTraP2 26.3.1", "known_error": "In our tests on 28 metals, its plasma frequencies missed the measured ones by 13% in the median and were mostly too high, most of all in the magnets Fe and FeSn, at 1.7 and 2.6 times the measured."}, "notes": ["BoltzTraP2 interpolated the bands from 1605 irreducible k-points. The sums over the Fermi surface are at 300 K, without spin–orbit coupling. The plasma frequency is Drude's, unscreened. All electrons are taken to have one mean free path λ, which isn't calculated. Correlations that make electrons heavier are left out."], "structure": {"cell": {"a": 4.339, "b": 12.692, "c": 15.706}, "sites": [["Ba", "4c", 0, 0.1351, 0.25], ["Ba", "8f", 0, 0.4364, 0.1039], ["Ir", "8f", 0, 0.2699, 0.6091], ["Ga", "4c", 0, 0.8284, 0.25], ["Ga", "8f", 0, 0.1795, 0.0379]], "relaxed_in": "r²SCAN", "starting_structure": "a calculated one from the Alexandria database"}, "values": {"plasma_frequency_eV": 2.37, "rms_fermi_velocity_1e5_m_per_s": 3.14, "resistivity_times_mean_free_path_1e-16_ohm_m2": 30.1, "lowest_plasma_frequency_eV": 1.47, "highest_plasma_frequency_eV": 2.9, "resistivity_times_mean_free_path_along_best_axis_1e-16_ohm_m2": 19.2, "resistivity_times_mean_free_path_along_worst_axis_1e-16_ohm_m2": 77.4}, "ground_state": {"method": "r²SCAN", "program": "dft", "energy_above_hull_meV_per_atom": 39, "magnetic_order": "none"}, "notes_on_the_results": {"notes": ["The plasma frequency is 2.90 eV along a, 2.50 along c and 1.47 along b, with a root mean square of 2.37. On their own k-mesh, these sums have 0.59 states per eV and atom at the Fermi level.", "The resistivity times λ is 19.2 × 10⁻¹⁶ Ω m² along a, 28.8 along c and 77.4 along b, with a harmonic mean of 30.1."]}, "run_times": {"this_property": ["r²SCAN single point with band energies, 10 runs (16 atoms, 108 k-points): from 12 s (bands at 48 k-points) to 70 s (bands at 803 k-points) on 16 vCPUs, summing to 7.7 min.", "BoltzTraP2, band interpolation and Boltzmann transport, 5 runs (16 atoms): from 3 s (11 bands, 48 irreducible k-points) to 15 s (12 bands, 1,605 irreducible k-points) on 4 vCPUs (AMD EPYC), summing to 30 s.", "Together these used 2.1 vCPU-hours."]}}